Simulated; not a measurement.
{"step": "CH3C* → CH3* + C*", "face": "NiSi(111)", "about": "Part of a network of reactions for the thermal atomic layer deposition of NiSi on itself. The slab was cut from the crystal at rev-vdW-DF2's lattice (a = 5.156, b = 3.364, c = 5.600 Å), and is 8.2 Å thick, with its lowest 57% of atoms held and Ni and Si outermost. In rev-vdW-DF2 it had the lowest surface energy, by only 1 to 3%, of 39 endings of 9 low-index faces that aren't polar, each in its smallest cell, at chemical potentials midway between those of the film's equilibria with its two neighbouring solids. In rev-vdW-DF2's tests of this slab with Cl, CO and an adatom, a finer k-mesh than the energies' moved an energy of adsorption by up to 0.01 eV (0.8%), a wider cell (where the site was the same) by 0.009 eV (0.7%), and more held layers by 0.03 eV (2.3%), where the percentages are of those energies' mean size.", "method": "Plane-wave PAW DFT in our DFT code. rev-vdW-DF2 made the structures and vibrations, from starts that learned potentials proposed, and r²SCAN+rVV10, optB88-vdW and RPBE are single points on those structures. optB88-vdW is close kin to rev-vdW-DF2, so their agreement shows little, and RPBE has no dispersion, so it binds large fragments too weakly. A star marks what is adsorbed. Each fragment is alone in its cell on a clean face, where a film that grows is crowded and rough. Energies are electronic, with no zero-point energy unless they say so. The slab is Ni42Si48, with its lowest 51 atoms held, in a cell of 1.16 nm² by 25 Å, with a dipole correction. Its k-mesh is 2×2 shifted for structures and 3×3 shifted for energies, which are extrapolated from a Gaussian smearing of 0.2 eV. Each energy had a search for lower electronic states. rev-vdW-DF2's also tested for a magnet, and the other methods have spin only where it found one. Wavenumbers are with the slab held still, so by the reduced mass the stretch of a bond to one of its atoms is too low, by up to about half where that atom is much the lighter. Reactants and products are each at their lowest found, and apart, from runs that aren't among those timed here. Atoms count as bonded within 1.22 times the sum of their covalent radii plus 0.1 Å, and hollows of different stacking aren't told apart.", "search": "The learned potential PET-MAD began 18 scans and 40 guesses with the bonds half made, and refined the lowest, which it also tried at 24 other places. Another learned potential climbed from 32 copies of the lowest tops. DFT tried 4 of the lowest paths, and a lower one may exist. Moves between sites and conformers are taken to be faster than the step. One calculator jumped between all these structures, which is the likely cause of any warning on its trajectory's energy.", "known_errors": ["Against 15 barriers of small molecules on Ru, Rh, Ir and NiAl, derived from measurements (three are those of functionals that match molecular beams, one of them RPBE), the mean absolute error was 0.41 eV (46% of the mean size) in rev-vdW-DF2, 0.50 (55%) in r²SCAN+rVV10, 0.35 (39%) in optB88-vdW and 0.16 (18%) in RPBE. On average rev-vdW-DF2 put the 7 from the gas 0.56 eV (77%) too low, the 5 splittings on the surface 0.29 eV (31%) too low and the 3 recombinations 0.28 eV (22%) too high. In rev-vdW-DF2, 29 differences between them of over 0.2 eV (0.87 on average) were 58% off, and 86% had the right sign. So rev-vdW-DF2 missed our pass mark (0.2 eV and 25%, with differences under 50% off and 85% right in sign). RPBE met it. Trends between faces are barely tested. No measured case had a halogen, a precursor or a large ligand, or was on Mo or a silicide.", "A random 162 steps were searched again on PET-MAD alone, about three times as hard and from another seed. In rev-vdW-DF2 its top was over 0.1 eV lower (about 14% of a typical barrier) in 24, and that much higher in 11. Only 10 of the lower ones were converged saddles that lead to the products, and those were at most 0.5 eV lower.", "As a test of the program alone, VASP made r²SCAN+rVV10 single points on the same structures for 1099 steps of smaller fragments without spin. Its barriers differed from our DFT code's by a mean 0.004 eV (0.6% of their mean size), and by at most 0.03."], "outcome": "The top is a saddle that was converged on DFT's forces, with a negative curvature along its mode. DFT relaxations from its two sides gave the structures before and after it. Those could stop at 0.05 eV/Å, so either may be a shelf and no true minimum.", "top_above_the_reactants_eV": {"rev-vdW-DF2": 2.17, "r²SCAN+rVV10": 2.26, "optB88-vdW": 2.17, "RPBE": 2.19, "range": "0.09 eV, 4% of their mean size (0.09 eV without RPBE)"}, "reaction_energy_eV": {"rev-vdW-DF2": -0.04, "r²SCAN+rVV10": -0.3, "optB88-vdW": -0.06, "RPBE": -0.07, "range": "0.26 eV, 221% of their mean size (0.26 eV without RPBE)", "signs": "agree"}, "rates": {"about": "By transition-state theory, at kT/h over the highest in free energy of the top and the two sides, with no tunnelling, diffusion or count of equivalent paths. Where two fragments meet, a constant is per site, and is to be multiplied by both coverages. The adsorbate's atoms vibrate harmonically on a rigid slab, with imaginary modes and those under 50 cm⁻¹ raised to that, which understates the entropy of what is loosely bound.", "°C": [200, 300, 400], "forward": {"rev-vdW-DF2_zero_point_change_to_the_top_eV": -0.08, "rev-vdW-DF2_prefactor_over_the_top_at_300_°C_per_s": "5.3e+12", "log10_rate_constant_per_s": {"rev-vdW-DF2": [-9.6, -5.6, -2.9], "r²SCAN+rVV10": [-10.5, -6.4, -3.5], "optB88-vdW": [-9.6, -5.6, -2.9], "RPBE": [-9.8, -5.8, -3.0], "range": [0.9, 0.8, 0.6], "range_without_RPBE": [0.9, 0.8, 0.6]}}, "backward": {"rev-vdW-DF2_zero_point_change_to_the_top_eV": -0.04, "rev-vdW-DF2_prefactor_over_the_top_at_300_°C_per_s": "2.7e+12", "log10_rate_constant_per_s": {"rev-vdW-DF2": [-10.7, -6.6, -3.8], "r²SCAN+rVV10": [-14.5, -9.8, -6.4], "optB88-vdW": [-11.0, -6.9, -4.0], "RPBE": [-11.2, -7.1, -4.1], "range": [3.8, 3.2, 2.6], "range_without_RPBE": [3.8, 3.2, 2.6]}}}, "in_rev-vdW-DF2": {"apart": {"CH3C*": "C to 3 Si", "CH3*": "C to 1 Si", "C*": "C to 1 Ni and 3 Si"}, "along_the_path": {"before": {"eV_against_the_top_on_the_structures_mesh": -1.87, "parting_C1–C2_Å": 1.53, "bonded": "C to 1 Ni and 2 Si"}, "top": {"eV_against_the_top_on_the_structures_mesh": 0.0, "parting_C1–C2_Å": 2.05, "bonded": "C to 1 Ni and 3 Si; C to 1 Si"}, "after": {"eV_against_the_top_on_the_structures_mesh": -1.36, "parting_C1–C2_Å": 3.0, "bonded": "C to 2 Ni and 3 Si; C to 1 Si"}}, "at_the_top": {"bonds_to_the_slab_Å": {"C1–Si(s)": [1.96, 1.97, 1.98], "C1–Ni(s)": [2.16], "C2–Si(s)": [2.18]}, "own_bonds_Å": {"C2–H3": 1.09, "C2–H4": 1.09, "C2–H5": 1.11}, "bader_charge_e": -1.87, "bader_charges_e": {"C1": -1.68, "C2": -0.33, "H3": 0.06, "H4": 0.04, "H5": 0.05}, "work_function_eV": {"clean": 4.92, "with_it": 4.56}, "d_band_centre_of_the_bonded_atoms_when_clean_eV": -2.19, "largest_move_of_a_slab_atom_Å": 0.72, "wavenumbers_cm-1": "513i 169 224 245 323 448 577 732 784 1161 1355 1389 2889 3016 3080", "structure_Å": "C1 0.00 0.00 0.15; C2 -0.20 1.08 1.88; H3 -0.70 0.19 2.28; H4 0.82 1.19 2.25; H5 -0.83 1.94 2.18; Ni(s) 1.12 0.82 -1.50; Si(s) -0.38 1.93 -0.12; Si(s) -1.09 -1.59 -0.26; Si(s) 1.83 -0.71 0.10"}}, "doubts": ["Some of these results are doubtful; see the notes after them."], "notes_on_the_results": {"doubts": ["C* moves distant atoms of the slab by up to 0.46 Å, so its energy may include a change of the face itself."]}, "run_times": ["a search for a fragment's poses with the learned potential PET-MAD (95 atoms): 187 s on 16 vCPUs (AMD EPYC).", "a search for a step's saddles with the learned potential PET-MAD (95 atoms): 1,418 s on 16 vCPUs (AMD EPYC).", "rev-vdW-DF2 search for a saddle and its ends in our DFT code, with the learned potential PET-MAD choosing the steps, 2 runs (95 atoms): 594 to 1,118 s each on 16 vCPUs (AMD EPYC).", "rev-vdW-DF2 relaxation of a slab in our DFT code (90 atoms): 40 s on 16 vCPUs (AMD EPYC).", "rev-vdW-DF2 single point on a slab in our DFT code, with a search for lower electronic states, 3 runs (90 to 95 atoms): 27 to 384 s each on 16 vCPUs (AMD EPYC).", "r²SCAN+rVV10 single point on a slab in our DFT code, with a search for lower electronic states, 2 runs (90 to 95 atoms): 126 to 295 s each on 16 vCPUs (AMD EPYC).", "optB88-vdW single point on a slab in our DFT code, with a search for lower electronic states, 2 runs (90 to 95 atoms): 44 to 74 s each on 16 vCPUs (AMD EPYC).", "RPBE single point on a slab in our DFT code, with a search for lower electronic states, 2 runs (90 to 95 atoms): 29 to 61 s each on 16 vCPUs (AMD EPYC).", "searches for saddles and their ends with a learned potential, and not DFT (95 atoms): 50 s on one shared H100.", "rev-vdW-DF2 force constants of an adsorbate by finite differences in our DFT code (95 atoms): 547 s on 16 vCPUs (AMD EPYC)."]}